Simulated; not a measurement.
{"formula": "Ag2TeS3", "space_group": "Cmc2_1", "property": "surface energy and band edges", "of": {"face": "(1 1 0)", "termination": "2 S, with Ag at 0.09 Å beneath it as cut"}, "method": {"name": "r²SCAN+rVV10 on a slab, with HSE06 for the band edges that are marked so", "program": "dft", "known_error": "In our tests on ten faces, ionisation energies were on average 0.4 eV off in HSE06 and 0.8 in r²SCAN, and up to 1.1 and 1.7 too low (MgO), and seven faces' affinities 0.3 and 0.4 eV off on average, and up to 0.9 and 1.2; the surface energy is untested."}, "notes": ["The cut breaks 4.5 Ag–S (2.68 Å) bonds per nm², for the two new faces together.", "The slab is bare and stoichiometric. A learned potential (PET-OMat) chose its cut and starting positions, from which r²SCAN+rVV10 relaxed it, with its middle held. A reconstruction may have been missed.", "The values leave out spin–orbit coupling.", "The remaining notes are on the crystal's structure and ground state.", "r²SCAN+rVV10 puts Cu's and Ag's filled d levels too high, so such a compound's gap is typically 0.6 to 1.1 eV too narrow, and can close."], "caution": "The crystal's structure or ground state is in some doubt; see the notes after the results.", "structure": {"cell": {"a": 11.06, "b": 8.575, "c": 6.36}, "sites": [["Ag", "8b", 0.1581, 0.1452, 0], ["Te", "4a", 0, 0.2896, 0.4658], ["S", "4a", 0, 0.3168, 0.838], ["S", "8b", 0.1772, 0.1384, 0.4011]], "relaxed_in": "r²SCAN+rVV10", "starting_structure": "a calculated one from the Alexandria database", "slab": {"atoms": 36, "thickness_A": 20.3, "surface_cell": {"a": 6.36, "b": 7.0, "gamma": 90.0}}}, "values": {"surface_energy_J_per_m2": 0.18, "ionisation_energy_eV": 5.49, "electron_affinity_eV": 3.86, "ionisation_energy_hse06_eV": 5.91, "electron_affinity_hse06_eV": 3.64, "gap_at_face_eV": 1.63, "tensile_surface_stress_averaged_over_directions_N_per_m": 0.3, "outer_atoms_move_out_from_slab_middle_A": {"S": {"least": -0.03, "greatest": 0.13}}}, "ground_state": {"method": "r²SCAN+rVV10", "program": "dft", "energy_above_hull_meV_per_atom": 56, "magnetic_order": "none"}, "notes_on_the_results": {"notes": ["The remaining notes are on the crystal's structure and ground state.", "The crystal lies 56 meV per atom above another structure of this formula, a measured one (COD 1509712) in space group Cc."]}, "run_times": {"this_property": ["The learned potential PET-OMat, first guess at the structure, which DFT may not use (12 atoms): 12 s on 4 vCPUs (AMD EPYC).", "The learned potential PET-OMat, screening and relaxations of candidate slabs, 3 runs (at most 128 atoms): from 71 s (1 face) to 5.2 min (12 faces) on 16 vCPUs (AMD EPYC), summing to 7.7 min.", "r²SCAN+rVV10 relaxation in a fixed cell, 8 runs (cell with vacuum): from 18 s (24 atoms, 6 k-points, 7 steps) to 63 s (60 atoms, 6 k-points, 8 steps) on 16 vCPUs, summing to 4.7 min.", "r²SCAN+rVV10 single point, 7 runs (cell with vacuum): from 15 s (24 atoms, 12 k-points) to 35 s (60 atoms, 8 k-points) on 16 vCPUs (AMD EPYC), summing to 2.6 min.", "r²SCAN+rVV10 single point, 8 runs: from 10 s (24 atoms, 4 k-points, cell with vacuum) to 51 s (24 atoms, 12 k-points, cell with vacuum) on 4 vCPUs, summing to 3.0 min.", "r²SCAN+rVV10 single point with band energies, 4 runs (cell with vacuum): from 34 s (36 atoms, 12 k-points, bands at 16 k-points) to 2.4 min (60 atoms, 8 k-points, bands at 14 k-points) on 16 vCPUs, summing to 4.7 min.", "r²SCAN+rVV10 single point with band energies, 2 runs (12 atoms, 36 k-points, bands at 1 k-point): 16 s each on 4 vCPUs (Intel Xeon).", "HSE06 single point with band energies (12 atoms, 36 k-points, bands at 5 k-points): 23 s on 16 vCPUs (AMD EPYC).", "HSE06 single point, 4 runs (4 k-points, cell with vacuum): from 21 s (24 atoms) to 77 s (36 atoms) on 16 vCPUs (AMD EPYC), summing to 2.9 min.", "Together these used 6.4 vCPU-hours.", "These runs were for 4 cuts of its faces together."]}}